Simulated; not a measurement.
{"step": "CH3C(O)CHC(CH2)O* + O* → CH2C(O)CHC(CH2)O* + OH*", "face": "Mo(321)", "about": "Part of a network of reactions for the thermal atomic layer deposition of Mo on itself. The slab was cut from the crystal at rev-vdW-DF2's lattice (a = 3.149 Å), and is 8.2 Å thick, with its lowest 45% of atoms held. It has narrow (110) terraces, between close-packed steps. In rev-vdW-DF2's tests of this slab with Cl, CO and an adatom, a finer k-mesh than the energies' moved an energy of adsorption by up to 0.02 eV (0.9%), a wider cell (where the site was the same) by 0.010 eV (0.5%), and more held layers by 0.007 eV (0.4%), where the percentages are of those energies' mean size.", "method": "Plane-wave PAW DFT in our DFT code. rev-vdW-DF2 made the structures and vibrations, from starts that learned potentials proposed, and r²SCAN+rVV10, optB88-vdW and RPBE are single points on those structures. optB88-vdW is close kin to rev-vdW-DF2, so their agreement shows little, and RPBE has no dispersion, so it binds large fragments too weakly. A star marks what is adsorbed. Each fragment is alone in its cell on a clean face, where a film that grows is crowded and rough. Energies are electronic, with no zero-point energy unless they say so. The slab is Mo66, with its lowest 30 atoms held, in a cell of 1.11 nm² by 25 Å, with a dipole correction. Its k-mesh is 2×2 shifted for structures and 3×3 for energies, which are extrapolated from a Gaussian smearing of 0.2 eV. Each energy had a search for lower electronic states. rev-vdW-DF2's also tested for a magnet, and the other methods have spin only where it found one. Wavenumbers are with the slab held still, so by the reduced mass the stretch of a bond to one of its atoms is too low, by up to about half where that atom is much the lighter. Reactants and products are each at their lowest found, and apart, from runs that aren't among those timed here. Atoms count as bonded within 1.22 times the sum of their covalent radii plus 0.1 Å, and hollows of different stacking aren't told apart.", "search": "The learned potential PET-MAD began 18 scans and 40 guesses with the bonds half made, and refined the lowest, which it also tried at 24 other places. Another learned potential climbed from 32 copies of the lowest tops. DFT tried 4 of the lowest paths, and a lower one may exist. Moves between sites and conformers are taken to be faster than the step. One calculator jumped between all these structures, which is the likely cause of any warning on its trajectory's energy.", "known_errors": ["Against 15 barriers of small molecules on Ru, Rh, Ir and NiAl, derived from measurements (three are those of functionals that match molecular beams, one of them RPBE), the mean absolute error was 0.41 eV (46% of the mean size) in rev-vdW-DF2, 0.50 (55%) in r²SCAN+rVV10, 0.35 (39%) in optB88-vdW and 0.16 (18%) in RPBE. On average rev-vdW-DF2 put the 7 from the gas 0.56 eV (77%) too low, the 5 splittings on the surface 0.29 eV (31%) too low and the 3 recombinations 0.28 eV (22%) too high. In rev-vdW-DF2, 29 differences between them of over 0.2 eV (0.87 on average) were 58% off, and 86% had the right sign. So rev-vdW-DF2 missed our pass mark (0.2 eV and 25%, with differences under 50% off and 85% right in sign). RPBE met it. Trends between faces are barely tested. No measured case had a halogen, a precursor or a large ligand, or was on Mo or a silicide.", "A random 162 steps were searched again on PET-MAD alone, about three times as hard and from another seed. In rev-vdW-DF2 its top was over 0.1 eV lower (about 14% of a typical barrier) in 24, and that much higher in 11. Only 10 of the lower ones were converged saddles that lead to the products, and those were at most 0.5 eV lower.", "As a test of the program alone, VASP made r²SCAN+rVV10 single points on the same structures for 1099 steps of smaller fragments without spin. Its barriers differed from our DFT code's by a mean 0.004 eV (0.6% of their mean size), and by at most 0.03."], "outcome": "The top is a saddle that was converged on DFT's forces, with a negative curvature along its mode. DFT relaxations from its two sides gave the structures before and after it. Those could stop at 0.05 eV/Å, so either may be a shelf and no true minimum.", "top_above_the_reactants_eV": {"rev-vdW-DF2": 1.44, "r²SCAN+rVV10": 1.49, "optB88-vdW": 1.44, "RPBE": 1.49, "range": "0.05 eV, 3% of their mean size (0.05 eV without RPBE)"}, "reaction_energy_eV": {"rev-vdW-DF2": 0.41, "r²SCAN+rVV10": 0.4, "optB88-vdW": 0.42, "RPBE": 0.47, "range": "0.07 eV, 16% of their mean size (0.02 eV without RPBE)", "signs": "agree"}, "rates": {"about": "By transition-state theory, at kT/h over the highest in free energy of the top and the two sides, with no tunnelling, diffusion or count of equivalent paths. Where two fragments meet, a constant is per site, and is to be multiplied by both coverages. The adsorbate's atoms vibrate harmonically on a rigid slab, with imaginary modes and those under 50 cm⁻¹ raised to that, which understates the entropy of what is loosely bound.", "°C": [200, 300, 400], "forward": {"rev-vdW-DF2_zero_point_change_to_the_top_eV": -0.12, "rev-vdW-DF2_prefactor_over_the_top_at_300_°C_per_s": "4.7e+12", "log10_rate_constant_per_s": {"rev-vdW-DF2": [-1.4, 1.1, 2.8], "r²SCAN+rVV10": [-1.9, 0.7, 2.5], "optB88-vdW": [-1.4, 1.1, 2.9], "RPBE": [-1.9, 0.6, 2.5], "range": [0.5, 0.5, 0.4], "range_without_RPBE": [0.5, 0.4, 0.4]}}, "backward": {"rev-vdW-DF2_zero_point_change_to_the_top_eV": -0.11, "rev-vdW-DF2_prefactor_over_the_top_at_300_°C_per_s": "3.9e+12", "log10_rate_constant_per_s": {"rev-vdW-DF2": [2.7, 4.4, 5.6], "r²SCAN+rVV10": [2.2, 4.0, 5.3], "optB88-vdW": [2.9, 4.6, 5.8], "RPBE": [2.8, 4.5, 5.7], "range": [0.7, 0.6, 0.5], "range_without_RPBE": [0.7, 0.6, 0.5]}}}, "in_rev-vdW-DF2": {"apart": {"CH3C(O)CHC(CH2)O*": "C to 2 Mo (×3); C to 1 Mo; O to 2 Mo (×2)", "O*": "O to 3 Mo", "CH2C(O)CHC(CH2)O*": "C to 2 Mo; C to 1 Mo (×4); O to 2 Mo (×2)", "OH*": "O to 2 Mo"}, "along_the_path": {"before": {"eV_against_the_top_on_the_structures_mesh": -1.24, "parting_C9–H10_Å": 1.09, "forming_H10–O14_Å": 2.18, "bonded": "C to 2 Mo (×3); C to 1 Mo; O to 2 Mo (×2); O to 3 Mo"}, "top": {"eV_against_the_top_on_the_structures_mesh": 0.0, "parting_C9–H10_Å": 1.52, "forming_H10–O14_Å": 1.15, "bonded": "C to 2 Mo; C to 1 Mo (×2); O to 2 Mo (×2); O to 3 Mo"}, "after": {"eV_against_the_top_on_the_structures_mesh": -0.17, "parting_C9–H10_Å": 2.38, "forming_H10–O14_Å": 0.98, "bonded": "C to 2 Mo; C to 1 Mo (×2); O to 2 Mo (×2); O to 3 Mo"}}, "at_the_top": {"bonds_to_the_slab_Å": {"C1–Mo(s)": [2.36, 2.48], "C4–Mo(s)": [2.29], "O5–Mo(s)": [2.19, 2.21], "C6–Mo(s)": [2.56], "O13–Mo(s)": [2.16, 2.17], "O14–Mo(s)": [2.1, 2.19, 2.19]}, "own_bonds_Å": {"C1–C4": 1.44, "C4–O5": 1.37, "C4–C6": 1.46, "C6–C8": 1.46, "C8–C9": 1.4, "C8–O13": 1.35, "H10–O14": 1.15}, "bader_charge_e": -2.45, "bader_charges_e": {"C1": -0.32, "C4": 0.42, "O5": -1.1, "C6": -0.19, "C8": 0.52, "C9": -0.16, "O13": -1.13, "O14": -1.17}, "work_function_eV": {"clean": 4.45, "with_it": 4.18}, "d_band_centre_of_the_bonded_atoms_when_clean_eV": -0.18, "largest_move_of_a_slab_atom_Å": 0.16, "wavenumbers_cm-1": "1121i 98 151 175 207 240 262 288 300 341 354 372 401 418 521 535 567 600 635 652 682 776 844 888 893 913 955 984 1158 1175 1225 1243 1251 1314 1362 1393 1504 2771 3020 3030 3054 3122", "structure_Å": "C1 0.00 0.00 1.29; H2 -0.83 -0.63 1.61; H3 0.99 -0.44 1.56; C4 -0.11 1.41 1.56; O5 1.02 2.19 1.64; C6 -1.45 1.99 1.66; H7 -2.23 1.29 1.96; C8 -1.67 3.37 2.11; C9 -2.75 3.79 2.89; H10 -3.38 4.79 1.94; H11 -2.56 4.62 3.57; H12 -3.46 3.03 3.24; O13 -0.75 4.30 1.75; O14 -3.49 5.54 1.08; Mo(s) 1.33 -0.71 -0.68; Mo(s) -0.67 1.17 -0.64; Mo(s) 0.44 3.63 0.07; Mo(s) 2.41 1.65 0.03; Mo(s) -1.57 5.37 0.06; Mo(s) -4.60 4.90 -0.69; Mo(s) -3.72 7.35 0.04"}}, "run_times": ["a search for a fragment's poses with the learned potential PET-MAD (79 atoms): 602 s on 16 vCPUs (AMD EPYC).", "a search for a step's saddles with the learned potential PET-MAD (80 atoms): 1,247 s on 16 vCPUs (AMD EPYC).", "rev-vdW-DF2 search for a saddle and its ends in our DFT code, with the learned potential PET-MAD choosing the steps, 2 runs (80 atoms): 377 to 3,161 s each on 16 vCPUs (AMD EPYC, Intel Xeon).", "rev-vdW-DF2 relaxation of a slab in our DFT code (66 atoms): 29 s on 16 vCPUs (AMD EPYC).", "rev-vdW-DF2 single point on a slab in our DFT code, with a search for lower electronic states, 3 runs (66 to 80 atoms): 16 to 972 s each on 16 vCPUs (AMD EPYC, Intel Xeon).", "r²SCAN+rVV10 single point on a slab in our DFT code, with a search for lower electronic states, 2 runs (66 to 80 atoms): 117 to 175 s each on 16 vCPUs (AMD EPYC).", "optB88-vdW single point on a slab in our DFT code, with a search for lower electronic states, 2 runs (66 to 80 atoms): 36 to 80 s each on 16 vCPUs (AMD EPYC, Intel Xeon).", "RPBE single point on a slab in our DFT code, with a search for lower electronic states, 2 runs (66 to 80 atoms): 34 to 91 s each on 16 vCPUs (AMD EPYC, Intel Xeon).", "searches for saddles and their ends with a learned potential, and not DFT (80 atoms): 21 s on one shared H100.", "rev-vdW-DF2 force constants of an adsorbate by finite differences in our DFT code, 3 runs (80 atoms): 546 to 955 s each on 16 vCPUs (AMD EPYC, Intel Xeon)."]}